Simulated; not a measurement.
{"material": "Rh(111) on Mo₂C(101) (ζ-Fe₂N structure)", "family": "metal films on ceramics with which they would react", "design": {"metal": "Rh(111)", "substrate": "Mo2C(101)"}, "interface": "Rh(111) on Mo₂C(101) (ζ-Fe₂N structure)", "metal_structure": "fcc", "model": "A clean film on a clean face, at 0 K. It is strained to a common cell with at least six of its atoms to a layer, and never to a smaller one or a multiple of that, even where the two lattices match, so it usually meets the face at many different sites. The work of adhesion is the work to part them, or twice the metal's surface energy if that is less. The contact angle follows from it by the Young–Dupré equation.", "method": "r²SCAN+rVV10 with PAW, in the DFT code. The learned potential PET-MAD searched for the face's reconstruction and the film's placing, and DFT relaxed the lowest that it found, with the ceramic's lower half held and the film's outer layers rigid. There is no dipole correction. The search had left different reconstructions on the slab's top and its underside, and the film was laid on each. The first is the top's, and the second is the underside's, copied to the top. The work is counted from the more stable interface, which is the first, to the lower of the two bare slabs and of the two free films. The structures, the distances and the work before the sides relax are that interface's. The ceramic's surface energy is that of a slab with the lower of those two reconstructions on both sides, by r²SCAN+rVV10, with its own PAW datasets and a smooth cutoff centred on 450 eV. Each material's crystal, the ceramic's surface energy and the metal's were calculated once beforehand, and aren't among this design's timed runs. The crystals are from the DFT code, and a surface energy whose method isn't given above is from the DFT code.", "check_against_measurements": {"summary": "This method failed its check. On 45 pairs that would react, changes in the work of adhesion were 1.3 J/m² from those of liquid drops, mostly read at second hand, where 0.45 was allowed and predicting none gives 0.94. Under half of the large changes had the right sign. The drops' works were divided by 0.78, for temperature. A real drop lies on the products of its reaction, while this film lies on the unreacted crystal. The angle was not scored, and the height and any barrier are unchecked.", "properties": {}}, "caution": "Some of these results are doubtful; see the notes after them.", "work_of_adhesion_J_per_m2": 4.36, "work_to_part_J_per_m2": 4.36, "work_to_part_before_sides_relax_J_per_m2": 5.17, "work_to_part_by_PET_MAD_J_per_m2": null, "given_back_as_sides_relax_J_per_m2": null, "contact_angle_degrees": 51, "metal_surface_energy_J_per_m2": 2.67, "ceramic_surface_energy_mean_of_both_faces_J_per_m2": 3.02, "first_layer_above_highest_ceramic_atom_angstrom": 1.88, "first_layer_to_nearest_ceramic_atom": {"Rh–Mo": {"least_angstrom": 2.45, "mean_angstrom": 2.58, "film_atoms": 14, "film_atoms_near_the_least": 14, "near_means_within_angstrom": 0.35}, "Rh–C": {"least_angstrom": 2.05, "mean_angstrom": 2.73, "film_atoms": 14, "film_atoms_near_the_least": 4, "near_means_within_angstrom": 0.35}}, "in_the_top_angstrom_of_a_cell_of_the_bare_face": "2 C and 4 Mo, for the reconstruction under the film", "area_angstrom2": 84.8, "film_principal_strains": [-0.0095, -0.0159], "angle_as_laid_between_film_shortest_in_plane_bond_and_face_shortest_repeat_degrees": 11.0, "k_mesh": [4, 2, 1], "crystals": ["Mo₂C is indexed in Pbcn, with a = 4.718 Å, b = 6.040 Å, c = 5.197 Å, as DFT relaxed it. It started from the Materials Project's entry mp-1552, which PET-MAD relaxed first."], "structure_relaxed_by_PET_MAD": {"cell_angstrom": [[-7.02, 0.0, 0.0], [0.0, -12.08, 0.0], [0.0, 0.0, 28.66]], "elements": ["Mo", "Mo", "Mo", "Mo", "C", "C", "C", "C", "Mo", "Mo", "Mo", "Mo", "Mo", "Mo", "Mo", "Mo", "C", "C", "C", "C", "Mo", "Mo", "Mo", "Mo", "Mo", "Mo", "Mo", "Mo", "C", "C", "C", "C", "Mo", "Mo", "Mo", "Mo", "Mo", "Mo", "Mo", "Mo", "C", "C", "C", "C", "Mo", "Mo", "Mo", "Mo", "Mo", "Mo", "Mo", "Mo", "C", "C", "C", "C", "Mo", "Mo", "Mo", "Mo", "Mo", "Mo", "Mo", "Mo", "C", "C", "C", "C", "Mo", "Mo", "Mo", "Mo", "Rh", "Rh", "Rh", "Rh", "Rh", "Rh", "Rh", "Rh", "Rh", "Rh", "Rh", "Rh", "Rh", "Rh", "Rh", "Rh", "Rh", "Rh", "Rh", "Rh", "Rh", "Rh", "Rh", "Rh", "Rh", "Rh", "Rh", "Rh", "Rh", "Rh", "Rh", "Rh", "Rh", "Rh", "Rh", "Rh", "Rh", "Rh", "Rh", "Rh", "Rh", "Rh", "Rh", "Rh", "Rh", "Rh", "Rh", "Rh", "Rh", "Rh", "Rh", "Rh", "Rh", "Rh", "Rh", "Rh"], "positions_angstrom": [[-6.094, -2.262, 5.5], [-6.094, -8.302, 5.5], [-6.236, -5.281, 5.655], [-6.236, -11.321, 5.655], [-1.283, -5.338, 5.688], [-1.283, -11.378, 5.688], [-4.729, -3.767, 5.515], [-4.729, -9.807, 5.515], [-3.352, -5.283, 6.053], [-3.352, -11.323, 6.053], [-3.399, -2.264, 6.266], [-3.399, -8.304, 6.266], [-1.224, -3.729, 7.119], [-1.224, -9.769, 7.119], [-1.192, -0.7, 7.238], [-1.192, -6.74, 7.238], [-4.725, -0.741, 5.513], [-4.725, -6.781, 5.513], [-6.771, -2.256, 7.381], [-6.771, -8.296, 7.381], [-5.303, -0.73, 7.677], [-5.303, -6.77, 7.677], [-5.309, -3.798, 7.677], [-5.309, -9.838, 7.677], [-3.107, -2.226, 8.815], [-3.107, -8.266, 8.815], [-3.076, -5.324, 8.804], [-3.076, -11.364, 8.804], [-5.149, -5.301, 9.147], [-5.149, -11.341, 9.147], [-1.639, -3.759, 9.147], [-1.639, -9.799, 9.147], [-0.207, -5.304, 9.407], [-0.207, -11.344, 9.407], [-0.174, -2.284, 9.443], [-0.174, -8.324, 9.443], [-4.994, -3.751, 10.574], [-5.002, -9.771, 10.562], [-4.968, -0.72, 10.632], [-4.976, -6.745, 10.65], [-0.047, -0.749, 10.882], [-0.058, -6.787, 10.897], [-3.555, -2.273, 10.912], [-3.56, -8.289, 10.931], [-2.123, -0.756, 11.174], [-2.134, -6.764, 11.194], [-2.095, -3.771, 11.2], [-2.115, -9.8, 11.178], [-6.91, -2.269, 12.34], [-7.023, -8.343, 12.314], [-6.929, -5.307, 12.401], [-6.946, -11.336, 12.364], [-1.975, -5.262, 12.716], [-1.976, -11.357, 12.673], [-5.457, -3.778, 12.592], [-5.495, -9.793, 12.556], [-4.048, -5.327, 12.944], [-4.044, -11.319, 12.892], [-3.948, -2.321, 12.955], [-3.96, -8.376, 13.001], [-1.717, -3.725, 14.204], [-1.896, -9.839, 14.102], [-1.872, -0.903, 14.067], [-1.889, -6.781, 14.148], [-3.906, -0.771, 14.384], [-3.904, -6.838, 14.499], [-0.271, -2.211, 14.511], [-0.496, -8.336, 14.509], [-5.905, -0.605, 14.448], [-5.944, -6.844, 14.44], [-5.893, -3.733, 14.606], [-5.974, -9.739, 14.545], [-2.16, -2.38, 16.512], [-6.699, -1.618, 16.602], [-4.095, -0.649, 16.434], [-2.634, -4.98, 16.297], [-0.222, -4.196, 16.661], [-4.554, -3.241, 16.61], [-3.155, -7.53, 16.398], [-0.597, -6.71, 16.493], [-5.131, -5.77, 16.583], [-3.632, -10.114, 16.146], [-1.078, -9.269, 16.481], [-5.592, -8.406, 16.698], [-1.614, -11.81, 16.366], [-6.129, -11.085, 16.63], [-3.6, -2.045, 18.803], [-1.117, -1.19, 18.78], [-5.608, -0.374, 18.815], [-4.09, -4.655, 18.807], [-1.639, -3.788, 18.827], [-6.115, -2.949, 18.812], [-4.59, -7.242, 18.833], [-2.122, -6.386, 18.754], [-6.623, -5.537, 18.805], [-5.102, -9.858, 18.822], [-2.623, -8.974, 18.68], [-0.11, -8.109, 18.812], [-3.116, -11.543, 18.692], [-0.622, -10.692, 18.769], [-5.116, -1.788, 20.973], [-2.609, -0.926, 20.973], [-0.102, -0.063, 20.973], [-5.617, -4.377, 20.973], [-3.11, -3.514, 20.973], [-0.603, -2.651, 20.973], [-6.118, -6.966, 20.973], [-3.611, -6.103, 20.973], [-1.104, -5.24, 20.973], [-6.62, -9.554, 20.973], [-4.113, -8.691, 20.973], [-1.606, -7.828, 20.973], [-4.614, -11.28, 20.973], [-2.107, -10.417, 20.973], [-2.107, -2.364, 23.16], [-6.62, -1.501, 23.16], [-4.113, -0.638, 23.16], [-2.609, -4.952, 23.16], [-0.102, -4.089, 23.16], [-4.614, -3.227, 23.16], [-3.11, -7.541, 23.16], [-0.603, -6.678, 23.16], [-5.116, -5.815, 23.16], [-3.611, -10.129, 23.16], [-1.104, -9.266, 23.16], [-5.617, -8.404, 23.16], [-1.606, -11.855, 23.16], [-6.118, -10.992, 23.16]]}, "structure_relaxed_by_DFT": {"cell_angstrom": [[-7.02, 0.0, 0.0], [0.0, -12.08, 0.0], [0.0, 0.0, 28.66]], "elements": ["Mo", "Mo", "Mo", "Mo", "C", "C", "C", "C", "Mo", "Mo", "Mo", "Mo", "Mo", "Mo", "Mo", "Mo", "C", "C", "C", "C", "Mo", "Mo", "Mo", "Mo", "Mo", "Mo", "Mo", "Mo", "C", "C", "C", "C", "Mo", "Mo", "Mo", "Mo", "Mo", "Mo", "Mo", "Mo", "C", "C", "C", "C", "Mo", "Mo", "Mo", "Mo", "Mo", "Mo", "Mo", "Mo", "C", "C", "C", "C", "Mo", "Mo", "Mo", "Mo", "Mo", "Mo", "Mo", "Mo", "C", "C", "C", "C", "Mo", "Mo", "Mo", "Mo", "Rh", "Rh", "Rh", "Rh", "Rh", "Rh", "Rh", "Rh", "Rh", "Rh", "Rh", "Rh", "Rh", "Rh", "Rh", "Rh", "Rh", "Rh", "Rh", "Rh", "Rh", "Rh", "Rh", "Rh", "Rh", "Rh", "Rh", "Rh", "Rh", "Rh", "Rh", "Rh", "Rh", "Rh", "Rh", "Rh", "Rh", "Rh", "Rh", "Rh", "Rh", "Rh", "Rh", "Rh", "Rh", "Rh", "Rh", "Rh", "Rh", "Rh", "Rh", "Rh", "Rh", "Rh", "Rh", "Rh"], "positions_angstrom": [[-6.094, -2.262, 5.5], [-6.094, -8.302, 5.5], [-6.236, -5.281, 5.655], [-6.236, -11.321, 5.655], [-1.283, -5.338, 5.688], [-1.283, -11.378, 5.688], [-4.729, -3.767, 5.515], [-4.729, -9.807, 5.515], [-3.352, -5.283, 6.053], [-3.352, -11.323, 6.053], [-3.399, -2.264, 6.266], [-3.399, -8.304, 6.266], [-1.224, -3.729, 7.119], [-1.224, -9.769, 7.119], [-1.192, -0.7, 7.238], [-1.192, -6.74, 7.238], [-4.725, -0.741, 5.513], [-4.725, -6.781, 5.513], [-6.771, -2.256, 7.381], [-6.771, -8.296, 7.381], [-5.303, -0.73, 7.677], [-5.303, -6.77, 7.677], [-5.309, -3.798, 7.677], [-5.309, -9.838, 7.677], [-3.107, -2.226, 8.815], [-3.107, -8.266, 8.815], [-3.076, -5.324, 8.804], [-3.076, -11.364, 8.804], [-5.149, -5.301, 9.147], [-5.149, -11.341, 9.147], [-1.639, -3.759, 9.147], [-1.639, -9.799, 9.147], [-0.207, -5.304, 9.407], [-0.207, -11.344, 9.407], [-0.174, -2.284, 9.443], [-0.174, -8.324, 9.443], [-5.022, -3.721, 10.56], [-5.012, -9.749, 10.555], [-4.989, -0.716, 10.632], [-4.986, -6.739, 10.655], [-0.06, -0.748, 10.883], [-0.065, -6.777, 10.885], [-3.564, -2.262, 10.93], [-3.568, -8.285, 10.954], [-2.142, -0.722, 11.138], [-2.153, -6.752, 11.169], [-2.112, -3.77, 11.187], [-2.123, -9.802, 11.169], [-6.979, -2.275, 12.322], [-7.029, -8.33, 12.29], [-6.946, -5.294, 12.375], [-6.969, -11.341, 12.346], [-1.993, -5.273, 12.687], [-2.0, -11.334, 12.652], [-5.502, -3.766, 12.556], [-5.527, -9.778, 12.533], [-4.072, -5.314, 12.892], [-4.071, -11.314, 12.857], [-4.001, -2.318, 12.96], [-3.985, -8.365, 13.026], [-1.78, -3.707, 14.143], [-1.896, -9.78, 14.066], [-1.92, -0.852, 14.062], [-1.902, -6.788, 14.128], [-3.952, -0.693, 14.361], [-3.915, -6.745, 14.534], [-0.349, -2.197, 14.541], [-0.474, -8.307, 14.524], [-5.966, -0.616, 14.402], [-5.953, -6.806, 14.382], [-5.935, -3.668, 14.578], [-5.998, -9.738, 14.525], [-2.081, -2.405, 16.442], [-6.63, -1.62, 16.588], [-4.058, -0.679, 16.406], [-2.57, -5.022, 16.277], [-0.154, -4.214, 16.623], [-4.492, -3.283, 16.538], [-3.11, -7.56, 16.389], [-0.559, -6.752, 16.462], [-5.09, -5.812, 16.536], [-3.595, -10.136, 16.067], [-1.045, -9.307, 16.458], [-5.557, -8.428, 16.648], [-1.564, -11.847, 16.365], [-6.074, -11.089, 16.587], [-3.564, -2.087, 18.734], [-1.078, -1.227, 18.733], [-5.574, -0.41, 18.761], [-4.059, -4.685, 18.742], [-1.593, -3.825, 18.761], [-6.072, -2.988, 18.768], [-4.566, -7.279, 18.777], [-2.094, -6.429, 18.712], [-6.578, -5.576, 18.742], [-5.075, -9.896, 18.768], [-2.596, -9.015, 18.659], [-0.066, -8.151, 18.759], [-3.075, -11.587, 18.652], [-0.573, -10.726, 18.722], [-5.082, -1.825, 20.914], [-2.574, -0.962, 20.914], [-0.068, -0.099, 20.914], [-5.583, -4.413, 20.914], [-3.076, -3.55, 20.914], [-0.569, -2.688, 20.914], [-6.084, -7.002, 20.914], [-3.577, -6.139, 20.914], [-1.07, -5.276, 20.914], [-6.586, -9.59, 20.914], [-4.079, -8.728, 20.914], [-1.572, -7.865, 20.914], [-4.58, -11.316, 20.914], [-2.073, -10.453, 20.914], [-2.073, -2.4, 23.101], [-6.586, -1.537, 23.101], [-4.079, -0.674, 23.101], [-2.574, -4.989, 23.101], [-0.067, -4.126, 23.101], [-4.58, -3.263, 23.101], [-3.076, -7.577, 23.101], [-0.569, -6.714, 23.101], [-5.082, -5.851, 23.101], [-3.577, -10.166, 23.101], [-1.07, -9.303, 23.101], [-5.583, -8.44, 23.101], [-1.572, -11.891, 23.101], [-6.084, -11.028, 23.101]]}, "notes_on_the_results": {"warnings": ["The film lies on a reconstruction that, when bare, is 0.17 J/m² above the other. The work to part assumes that the face has time to rebuild as it's bared, and would be 4.53 J/m² if it hadn't. A film that is laid cold may stay on the lower reconstruction, where it takes 4.03 J/m² to part.", "The face's reconstructions come from short searches, so the film or the bare face may prefer yet another.", "By PET-MAD's energies of known phases, these two would react, by 0.20 eV an atom. This is their contact before any new phase has grown."], "why_null": "work_to_part_by_PET_MAD_J_per_m2 and given_back_as_sides_relax_J_per_m2 weren't calculated for the slabs that give the work to part."}, "run_times": ["search of a film's placings with PET-MAD (128 atoms): 122 s on 16 vCPUs (AMD EPYC).", "r²SCAN+rVV10 relaxation of a slab, 5 runs (56 to 128 atoms): 56 to 455 s each on 16 vCPUs (Intel Xeon).", "r²SCAN+rVV10 single point of a bare slab, 2 runs (72 atoms): 34 to 49 s each on 16 vCPUs (AMD EPYC, Intel Xeon).", "r²SCAN+rVV10 single point of a bare film in the DFT code, 2 runs (56 atoms): 42 to 49 s each on 16 vCPUs (AMD EPYC, Intel Xeon).", "r²SCAN+rVV10 single point of a joined cell, 2 runs (128 atoms): 124 to 334 s each on 16 vCPUs (Intel Xeon).", "search of a film's placings with PET-MAD (128 atoms): 102 s on 16 vCPUs (AMD EPYC).", "r²SCAN+rVV10 relaxation of a joined cell (128 atoms): 307 s on 16 vCPUs (AMD EPYC).", "r²SCAN+rVV10 relaxation of a bare slab, 2 runs (72 atoms): 71 to 279 s each on 16 vCPUs (AMD EPYC, Intel Xeon).", "r²SCAN+rVV10 relaxation of a bare film in the DFT code, 2 runs (56 atoms): 118 to 737 s each on 16 vCPUs (Intel Xeon)."]}